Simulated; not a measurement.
{"material": "amorphous SiO₂/largely crystalline HfO₂ with an oxide layer of 75% Pa and 25% Ga", "family": "dipole layers between amorphous silica and largely crystalline hafnia", "design": {"dopant": "Pa", "codopant": "Ga", "share": 25}, "added_cations_1e14_per_cm2": {"Ga": 1.81, "Pa": 5.44}, "method": "Learned potentials made this structure. NEP89 quenched the two films, and PET-MAD relaxed them, and then, with every mass set to 25 u, melted the middle of the stack at 5000 K, held it at 3200 K for 4.5 ps, cooled it to 1400 K in 9 ps and then to 100 K, and relaxed it. r²SCAN at 500 eV (PAW, Γ point, dipole correction) then relaxed it for up to 12 steps, towards 0.12 eV/Å. Atoms tagged 0 stayed where the potentials put them, and those tagged 2 moved as one body. The undoped stacks' and crystalline oxides' values were calculated beforehand in the DFT code, with the same PAW files. A threshold shift is the vacuum step of a blank, which is the same stack with a layer of HfO₂, less this stack's.", "check_against_measurements": "This method missed its check: for six elements, differences between mean shifts were 0.32 V off, where 0.25 was allowed and predicting no change gives 0.44. That supports a large change's direction, and not its size. The other quantities are unchecked. No measured shift was compared for Ga. No measured shift was compared for Pa.", "limits": "There is no silicon channel, gate metal or fixed charge, and the layer was put at the interface by hand. The potentials have no explicit long-range electrostatics. PET-MAD's energies favour large dipoles more than r²SCAN's do, so it probably exaggerates differences between layers. The slab's free faces can set its gap. The melt's height is fixed by an assumed volume for each oxide, which the added thickness mostly repeats.", "note": "This is one small glass. Its step scatters from glass to glass by 0.6 to 1.2 V, depending on the layer, so only the mean of many is a prediction. A state's shares are as the DFT code divides it among the atoms, and another division would give other shares.", "zero_of_the_shifts": "The blank only adds HfO₂ to HfO₂, which should shift nothing, yet its vacuum step lies 0.26 ± 0.05 V from that of the stack with no layer, for an unknown cause. So the zero of these shifts is unsure by about that much, and those from the blank were mostly more negative than the measured ones. This layer's mean shift is negative from the blank and positive from the stack with no layer, so the calculation doesn't show which way it moves a threshold.", "threshold_shift_of_all_cells_V": {"mean": -0.136, "standard_error": 0.065, "cells": 128, "mean_from_the_stack_with_no_layer": 0.129}, "r2SCAN": {"vacuum_step_hafnia_less_silica_eV": -1.986, "slab_gap_eV": 2.512, "highest_filled_state_shares": {"O": 0.93, "Si": 0.0, "Hf": 0.02, "Pa": 0.04, "Ga": 0.01}, "lowest_empty_state_shares": {"O": 0.12, "Si": 0.0, "Hf": 0.01, "Pa": 0.87, "Ga": 0.0}, "threshold_shift_V": 0.062, "largest_force_left_eV_per_angstrom": 0.341, "dopants": {"Ga": {"effective_coordination_number": 3.91, "oxygen_bond_angstrom": 1.827, "share_of_its_oxygens_on_Si": 0.38, "share_of_its_oxygens_on_Hf": 0.5}, "Pa": {"effective_coordination_number": 5.55, "oxygen_bond_angstrom": 2.189, "share_of_its_oxygens_on_Si": 0.24, "share_of_its_oxygens_on_Hf": 0.76}}, "Si_O_Si_bridges": 41, "oxygens_on_one_Si": 14, "O_O_bonds": 0}, "structure_from_the_learned_potentials": {"cell_angstrom": [10.5, 10.5, 29.0], "elements": "O O O O O Si O Si O O O O Si O Si O Si O Si O O O O Si O Si Si Si O Si O O O Si O Si Si O Si Si O O Si O O Si O Si O O O O O O O Si Si O O O O Si O O O O O O Si O O Si O O O O Hf O Hf Hf Hf Hf O O O O O O O Hf O O O O O O Hf O Hf Hf O O O O O O Hf O O O O Hf O Hf O O O Hf O Hf O O O O Hf O O O O O Hf Hf Hf O O Hf Hf O O Hf O Hf Hf Hf O O O O O Pa O O Pa Pa O O Pa O O O Ga O Pa O Pa O O O Ga O", "tags": "11101000101010011001111111101001000111111101001000110011101000000100001011211122222121222121112122121111212211212121222222112212221211111211211211111111111111111111111111", "positions_angstrom": [[4.444, 1.766, 10.119], [2.616, 7.773, 9.837], [1.974, 2.079, 16.339], [7.817, 4.798, 7.867], [8.887, 3.081, 11.412], [1.522, 1.25, 6.116], [5.402, 3.393, 7.61], [4.64, 0.647, 6.248], [2.744, 0.932, 13.343], [2.52, 8.545, 5.296], [4.219, 4.332, 9.714], [1.077, 5.396, 6.597], [4.455, 0.402, 9.294], [9.558, 6.74, 7.828], [8.636, 4.002, 6.711], [9.529, 0.897, 9.214], [2.283, 7.828, 11.442], [3.071, 0.876, 6.002], [10.462, 2.067, 8.47], [4.841, 5.047, 13.878], [5.262, 10.398, 12.451], [7.735, 6.807, 9.726], [0.77, 7.323, 11.608], [10.117, 3.906, 10.766], [10.144, 0.419, 11.859], [6.315, 9.891, 11.324], [10.429, 6.271, 12.503], [1.106, 8.886, 6.014], [7.362, 0.396, 18.23], [4.436, 5.568, 5.615], [0.708, 10.421, 5.554], [0.489, 2.917, 9.795], [4.964, 9.688, 5.614], [10.241, 6.297, 6.409], [1.336, 2.779, 5.511], [7.498, 3.303, 12.232], [4.782, 3.202, 10.784], [2.109, 5.748, 20.236], [4.03, 10.406, 13.496], [9.166, 0.071, 10.595], [9.248, 8.196, 16.024], [9.606, 5.039, 9.76], [2.011, 4.146, 6.143], [9.157, 8.943, 10.383], [1.316, 8.785, 7.64], [4.153, 4.334, 8.095], [7.48, 9.889, 14.948], [5.995, 3.208, 6.086], [0.04, 7.7, 5.631], [4.352, 5.691, 7.236], [8.922, 6.781, 12.107], [2.538, 4.046, 14.548], [7.597, 3.036, 5.98], [9.241, 5.176, 5.742], [2.981, 10.25, 9.148], [7.662, 8.394, 15.633], [8.225, 7.728, 10.984], [9.753, 3.099, 7.452], [6.913, 8.424, 11.648], [5.626, 4.54, 5.221], [3.855, 8.33, 7.535], [4.02, 8.399, 5.906], [4.667, 7.1, 5.169], [5.421, 1.825, 5.482], [1.115, 1.322, 7.662], [5.458, 9.829, 9.961], [2.792, 3.655, 7.496], [5.012, 0.698, 7.832], [2.661, 8.774, 8.558], [3.067, 4.83, 5.101], [7.613, 0.377, 11.104], [8.626, 5.834, 8.797], [0.322, 6.346, 14.073], [5.736, 3.228, 19.8], [2.195, 2.099, 23.897], [9.615, 0.6, 16.365], [4.06, 9.579, 19.789], [4.782, 6.65, 16.006], [7.445, 8.496, 23.47], [2.193, 5.91, 22.375], [0.444, 8.497, 23.473], [0.445, 3.246, 23.472], [7.445, 7.023, 22.082], [9.225, 0.464, 20.156], [0.444, 9.748, 21.888], [4.035, 3.026, 18.019], [0.445, 1.775, 22.083], [5.696, 7.351, 23.896], [0.445, 4.498, 21.89], [5.493, 6.825, 18.148], [9.192, 9.79, 23.844], [1.967, 6.842, 16.131], [8.977, 8.406, 19.751], [2.169, 8.437, 19.947], [9.193, 2.099, 23.896], [10.4, 2.184, 14.033], [3.945, 8.496, 23.474], [7.443, 1.774, 22.082], [7.335, 4.592, 19.768], [5.694, 5.91, 22.374], [4.656, 0.803, 14.832], [2.396, 9.347, 11.998], [5.662, 5.796, 20.208], [0.242, 9.923, 14.336], [2.194, 7.35, 23.899], [5.459, 3.36, 15.659], [5.693, 0.661, 22.372], [9.194, 7.349, 23.898], [5.645, 0.281, 20.346], [8.374, 5.687, 16.183], [3.942, 4.496, 21.891], [0.386, 9.537, 16.368], [7.444, 9.747, 21.887], [4.119, 2.921, 14.163], [3.942, 9.746, 21.889], [2.479, 0.522, 20.136], [2.192, 9.791, 23.847], [2.194, 0.661, 22.373], [0.445, 7.024, 22.084], [9.194, 0.661, 22.371], [5.694, 2.1, 23.897], [5.694, 4.542, 23.849], [0.571, 8.203, 17.931], [3.847, 8.254, 18.012], [7.444, 3.246, 23.473], [3.944, 1.774, 22.084], [3.801, 5.723, 18.32], [3.944, 7.023, 22.086], [7.442, 4.497, 21.89], [2.191, 4.541, 23.85], [10.353, 6.088, 16.138], [9.194, 5.91, 22.374], [7.382, 9.64, 19.789], [0.48, 0.157, 18.271], [2.402, 9.884, 16.368], [0.226, 9.285, 19.769], [4.003, 4.301, 19.753], [9.194, 4.539, 23.846], [10.446, 4.215, 15.956], [0.508, 4.436, 19.714], [5.695, 9.792, 23.846], [2.135, 6.977, 18.486], [9.167, 1.437, 18.219], [3.944, 3.246, 23.474], [6.572, 8.348, 16.907], [2.285, 3.242, 19.9], [3.921, 8.923, 14.251], [7.106, 7.322, 14.554], [7.554, 4.563, 13.244], [2.262, 1.658, 18.291], [6.365, 3.432, 11.065], [0.623, 5.612, 18.106], [6.711, 5.283, 15.092], [6.1, 2.453, 17.619], [5.811, 8.344, 19.545], [3.151, 6.843, 12.417], [8.815, 0.961, 14.343], [4.354, 0.341, 18.023], [0.194, 2.758, 18.618], [6.534, 5.093, 17.87], [1.028, 3.108, 15.141], [7.288, 2.05, 13.264], [4.427, 9.532, 16.302], [4.106, 3.142, 12.236], [3.23, 6.326, 14.494], [9.194, 5.328, 20.216], [7.725, 2.259, 16.418], [0.305, 4.747, 11.976], [1.174, 10.463, 12.826], [8.061, 2.983, 18.894]]}, "structure_after_r2SCAN": {"cell_angstrom": [10.5, 10.5, 29.0], "elements": "O O O O O Si O Si O O O O Si O Si O Si O Si O O O O Si O Si Si Si O Si O O O Si O Si Si O Si Si O O Si O O Si O Si O O O O O O O Si Si O O O O Si O O O O O O Si O O Si O O O O Hf O Hf Hf Hf Hf O O O O O O O Hf O O O O O O Hf O Hf Hf O O O O O O Hf O O O O Hf O Hf O O O Hf O Hf O O O O Hf O O O O O Hf Hf Hf O O Hf Hf O O Hf O Hf Hf Hf O O O O O Pa O O Pa Pa O O Pa O O O Ga O Pa O Pa O O O Ga O", "tags": "11101000101010011001111111101001000111111101001000110011101000000100001011211122222121222121112122121111212211212121222222112212221211111211211211111111111111111111111111", "positions_angstrom": [[4.377, 1.749, 10.157], [2.698, 7.652, 9.692], [2.47, 2.569, 15.68], [7.817, 4.798, 7.867], [8.8, 3.066, 11.324], [1.522, 1.25, 6.116], [5.402, 3.393, 7.61], [4.64, 0.647, 6.248], [2.637, 0.992, 12.92], [2.52, 8.545, 5.296], [4.152, 4.313, 9.72], [1.077, 5.396, 6.597], [4.411, 0.411, 9.276], [9.558, 6.74, 7.828], [8.636, 4.002, 6.711], [9.48, 0.9, 9.13], [2.205, 7.754, 11.214], [3.071, 0.876, 6.002], [10.462, 2.067, 8.47], [4.848, 5.28, 14.036], [5.243, 10.487, 12.306], [7.715, 6.8, 9.715], [0.774, 7.048, 11.245], [10.071, 3.871, 10.75], [10.01, 0.491, 11.771], [6.274, 9.897, 11.216], [10.432, 6.258, 12.353], [1.106, 8.886, 6.014], [7.476, 0.717, 17.927], [4.436, 5.568, 5.615], [0.708, 10.421, 5.554], [0.473, 2.881, 9.818], [4.964, 9.688, 5.614], [10.241, 6.297, 6.409], [1.336, 2.779, 5.511], [7.417, 3.358, 12.129], [4.719, 3.199, 10.799], [2.178, 6.136, 19.925], [3.98, 10.686, 13.267], [9.079, 0.091, 10.484], [9.333, 8.353, 15.848], [9.607, 5.041, 9.768], [2.011, 4.146, 6.143], [9.124, 8.962, 10.327], [1.316, 8.785, 7.64], [4.153, 4.334, 8.095], [7.566, 10.055, 14.714], [5.995, 3.208, 6.086], [0.04, 7.7, 5.631], [4.352, 5.691, 7.236], [8.936, 6.854, 12.08], [2.489, 4.595, 14.167], [7.597, 3.036, 5.98], [9.241, 5.176, 5.742], [2.939, 10.254, 9.148], [7.753, 8.605, 15.47], [8.198, 7.751, 10.942], [9.753, 3.099, 7.452], [6.888, 8.453, 11.607], [5.626, 4.54, 5.221], [3.855, 8.33, 7.535], [4.02, 8.399, 5.906], [4.667, 7.1, 5.169], [5.421, 1.825, 5.482], [1.115, 1.322, 7.662], [5.402, 9.781, 9.88], [2.792, 3.655, 7.496], [5.012, 0.698, 7.832], [2.661, 8.774, 8.558], [3.067, 4.83, 5.101], [7.54, 0.402, 10.971], [8.626, 5.834, 8.797], [0.47, 6.565, 13.854], [5.808, 3.663, 19.464], [2.269, 2.557, 23.565], [9.683, 0.808, 16.058], [4.125, 10.046, 19.487], [4.711, 7.33, 15.772], [7.519, 8.954, 23.138], [2.268, 6.368, 22.043], [0.519, 8.955, 23.141], [0.519, 3.704, 23.14], [7.519, 7.481, 21.75], [9.31, 0.901, 19.825], [0.518, 10.206, 21.556], [4.025, 3.34, 17.814], [0.52, 2.233, 21.751], [5.77, 7.809, 23.564], [0.519, 4.956, 21.558], [5.556, 7.253, 17.959], [9.267, 10.248, 23.512], [1.912, 7.4, 15.924], [9.079, 8.824, 19.539], [2.258, 8.866, 19.719], [9.268, 2.557, 23.564], [10.447, 2.376, 13.796], [4.02, 8.954, 23.142], [7.518, 2.232, 21.75], [7.43, 5.001, 19.418], [5.768, 6.368, 22.042], [4.59, 1.048, 14.566], [2.086, 9.272, 11.662], [5.73, 6.206, 19.88], [0.264, 10.025, 14.117], [2.268, 7.808, 23.567], [5.532, 3.491, 15.657], [5.768, 1.119, 22.04], [9.269, 7.807, 23.566], [5.736, 0.781, 19.98], [8.546, 5.75, 15.823], [4.017, 4.954, 21.559], [0.488, 9.769, 16.124], [7.518, 10.205, 21.555], [4.048, 3.252, 14.29], [4.017, 10.204, 21.557], [2.588, 0.972, 19.724], [2.266, 10.249, 23.515], [2.268, 1.119, 22.041], [0.519, 7.482, 21.751], [9.269, 1.119, 22.039], [5.768, 2.558, 23.565], [5.768, 5.0, 23.517], [0.605, 8.607, 17.799], [3.901, 8.687, 17.818], [7.518, 3.704, 23.141], [4.019, 2.232, 21.752], [3.852, 6.113, 17.997], [4.018, 7.48, 21.754], [7.516, 4.955, 21.557], [2.266, 4.999, 23.518], [10.471, 6.334, 15.876], [9.269, 6.368, 22.042], [7.478, 9.993, 19.505], [0.591, 0.602, 17.949], [2.453, 10.324, 16.215], [0.313, 9.758, 19.491], [4.03, 4.688, 19.428], [9.268, 4.997, 23.514], [10.701, 4.456, 15.774], [0.573, 4.813, 19.4], [5.769, 10.25, 23.514], [2.195, 7.412, 18.249], [9.284, 1.839, 17.837], [4.019, 3.703, 23.142], [6.722, 8.646, 16.784], [2.306, 3.625, 19.562], [3.744, 9.205, 14.024], [7.153, 7.48, 14.473], [7.455, 4.648, 13.109], [2.321, 2.103, 17.869], [6.316, 3.436, 10.951], [0.715, 6.004, 17.832], [6.794, 5.446, 14.994], [6.196, 2.532, 17.531], [5.861, 8.773, 19.357], [3.188, 6.969, 12.255], [8.904, 1.086, 14.037], [4.509, 0.743, 17.626], [0.32, 3.158, 18.19], [6.679, 5.628, 17.544], [1.109, 3.444, 14.68], [7.268, 2.119, 13.186], [4.438, 9.77, 16.012], [4.176, 3.214, 12.317], [3.233, 6.715, 14.31], [9.27, 5.732, 19.88], [7.863, 2.569, 16.292], [0.186, 4.663, 12.036], [1.126, 10.489, 12.552], [8.136, 3.323, 18.662]]}, "run_times": ["melt and quench of 2 cells with the learned potential PET-MAD, 64 runs (170 atoms): 2,707 to 6,638 s each on 4 vCPUs (AMD EPYC, Intel Xeon).", "r²SCAN relaxation, 128 runs (170 atoms): 291 to 1,567 s each on 16 vCPUs (AMD EPYC, Intel Xeon).", "HSE06 single point, 4 runs (170 atoms): 476 to 1,054 s each on 16 vCPUs (AMD EPYC, Intel Xeon)."]}